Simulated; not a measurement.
{"formula": "Cs2Se5", "space_group": "P2_12_12_1", "property": "Bader charges", "method": {"name": "r²SCAN+rVV10, with Bader's analysis of the density", "program": "our DFT code", "known_error": "In our tests on over 100 crystals, our DFT code's and VASP's mean charges of an element differed by 0.01 e in the median, and by about 0.3 e at most, in perchlorates, where our DFT code's match a calculation with all the electrons."}, "notes": ["Sites are numbered by element in the order of the structure's list, and are given only where an element's atoms differ by 0.05 e or more.", "A Bader charge is not an oxidation state: in a salt it's usually smaller, and in an alloy it also counts how the atoms share the space.", "Our own script averages the atoms' charges, and gives any maximum of the density on a bond between two like atoms of a non-metal or metalloid to those atoms.", "The remaining notes are on the crystal's structure and ground state.", "The gap in r²SCAN+rVV10 is typically 20 to 30% too narrow, by our tests."], "structure": {"cell": {"a": 7.037, "b": 7.422, "c": 18.608}, "sites": [["Cs", "4a", 0.0832, 0.252, 0.1591], ["Cs", "4a", 0.1132, 0.4178, 0.5135], ["Se", "4a", 0.0416, 0.6232, 0.7994], ["Se", "4a", 0.0661, 0.7553, 0.1605], ["Se", "4a", 0.0727, 0.3695, 0.8764], ["Se", "4a", 0.0981, 0.9229, 0.5183], ["Se", "4a", 0.2519, 0.8463, 0.8473]], "relaxed_in": "r²SCAN+rVV10", "starting_structure": "a calculated one from the Materials Project"}, "values": {"mean_charges_e": {"Cs": 0.79, "Se": -0.32}, "charges_of_unlike_sites_e": {"Se1": -0.08, "Se2": -0.55, "Se3": -0.16, "Se4": -0.59, "Se5": -0.2}, "mean_basin_volumes_Å3": {"Cs": 36.7, "Se": 33.9}}, "ground_state": {"method": "r²SCAN+rVV10", "program": "our DFT code", "energy_above_hull_meV_per_atom": 0, "magnetic_order": "none"}, "run_times": {"this_property": ["Our DFT code, r²SCAN+rVV10 single point with Bader charges (28 atoms, 48 k-points): 65 s on 16 vCPUs (AMD EPYC)."]}}